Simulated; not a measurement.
{"material": "amorphous Sc₀.₇Er₀.₃O₁.₅ on GaN", "family": "amorphous insulators on GaN and silicon carbide", "design": {"channel": "GaN", "host": "Sc", "guest": "Er", "share": 0.3, "nitrogen": 0}, "what": "one periodic stack of amorphous Sc₀.₇Er₀.₃O₁.₅ and GaN(0001), with two interfaces", "formula": "Er13Ga120Sc31H18N120O75", "method": "Quenched from the melt with the learned potential PET-MAD, and partly relaxed in r²SCAN (our DFT code) with the channel's inner planes held. The barriers use this stack's line-up, HSE06 edges for the channel, and dielectric-dependent PBE0 edges for the vibrating glass. The channel is two mirrored halves, whose backs are capped with hydrogen and face each other across a gap.", "check_against_measurements": {"summary": "Barriers for holes were compared with 18 photoemission values from three groups, mostly of simple oxides on GaN. A change of insulator within one group's values was 0.63 eV off, against 1.03 eV for predicting no change, but among the metal oxides alone it was hardly better than predicting no change. Barriers for electrons failed the same check (1.6 eV off, no better than no change), and oxynitrides, the interface's own dipole and the other properties are unchecked.", "properties": {"barrier for holes": {"bar": "missed, with an error in a change of 0.63 eV, where 0.5 was allowed and predicting no change gives 1.03", "least_change_taken_as_resolved": "0.65 eV"}}, "failed": {"barrier for electrons": "an error in a change of 1.63 eV, against a bar of 0.50 and 1.60 for predicting no change"}}, "known_limit": "Against 12 measured cases on GaN and SiC, ten of this method's conduction edges were within about 0.8 eV, as often high as low. MgO's was about 3 eV too low, and that of an oxide of Al and Ti 1.5 eV too high. So a change in the barrier for electrons between insulators was no better than predicting none. Where our DFT code holds a lanthanide's 4f shell in the core, it uses pslibrary's PAW files with an added f projector. That projector was set by agreement with VASP, so a repeat in VASP isn't wholly independent.", "caveats": ["The learned potential treated Er as Y. DFT has Er with its 4f shell in the core, so the edges leave out any 4f levels.", "By our own rule, a cell is partly crystallised if its cations' strongest Bragg peak is over half a perfect crystal's. Glassy ones have 0.15 to 0.4 of it, and some lie between.", "The hybrid's gaps of these glasses can miss those of real films by about 2 eV either way. Silica's is 9.9 eV against a measured 8.9 (Afanas'ev and Stesmans, 2000), and MgO's barriers on GaN are 2.3 eV for holes and 0.1 for electrons, against a measured 1.2 and 2.8 (Supardan and colleagues, 2019)."], "quench_ps": 13.8, "partly_crystallised": false, "strongest_bragg_peak_of_the_cations": 0.33, "barriers_ev": {"electrons": 1.486, "holes": 1.22}, "r2scan_gap_at_one_k_point_ev": 2.389, "largest_force_left_ev_angstrom": 0.06, "structure_from_learned_potential": {"lattice_angstrom": [[9.567, 5.524, 0.0], [-9.567, 5.524, 0.0], [0.0, 0.0, 47.203]], "sites_fractional": [["Ga", 0.0071, 0.5057, 0.5947], ["Ga", 0.1718, 0.8345, 0.5942], ["Ga", 0.0056, 0.0013, 0.5944], ["Ga", 0.1716, 0.3354, 0.5941], ["Ga", 0.3387, 0.6679, 0.5938], ["Ga", 0.3382, 0.168, 0.5945], ["Ga", 0.5051, 0.5013, 0.5934], ["Ga", 0.6728, 0.8361, 0.594], ["Ga", 0.506, 0.0017, 0.5943], ["Ga", 0.6719, 0.3363, 0.5947], ["Ga", 0.8392, 0.6692, 0.5948], ["Ga", 0.8398, 0.1688, 0.5937], ["N", 0.173, 0.6696, 0.5804], ["N", 0.3388, 0.0018, 0.581], ["N", 0.1714, 0.1673, 0.5806], ["N", 0.3378, 0.5012, 0.5804], ["N", 0.5061, 0.8359, 0.5805], ["N", 0.5045, 0.334, 0.5807], ["N", 0.672, 0.6688, 0.5807], ["N", 0.8393, 0.0019, 0.5805], ["N", 0.6719, 0.1692, 0.5811], ["N", 0.8376, 0.5025, 0.5809], ["N", 0.0051, 0.8347, 0.5808], ["N", 0.0052, 0.3372, 0.5809], ["Ga", 0.1673, 0.6669, 0.5393], ["Ga", 0.334, 0.0002, 0.5396], ["Ga", 0.1673, 0.1666, 0.5395], ["Ga", 0.3337, 0.5001, 0.5393], ["Ga", 0.5008, 0.8338, 0.5393], ["Ga", 0.5005, 0.3331, 0.5394], ["Ga", 0.6676, 0.6671, 0.5394], ["Ga", 0.8341, 0.0001, 0.5393], ["Ga", 0.6672, 0.167, 0.5396], ["Ga", 0.8338, 0.5003, 0.5396], ["Ga", 0.0005, 0.8334, 0.5395], ["Ga", 0.0007, 0.3341, 0.5396], ["N", 0.0, 0.5, 0.5258], ["N", 0.1667, 0.8333, 0.5258], ["N", 0.0, 0.0, 0.5258], ["N", 0.1667, 0.3333, 0.5258], ["N", 0.3333, 0.6667, 0.5258], ["N", 0.3333, 0.1667, 0.5258], ["N", 0.5, 0.5, 0.5258], ["N", 0.6667, 0.8333, 0.5258], ["N", 0.5, 0.0, 0.5258], ["N", 0.6667, 0.3333, 0.5258], ["N", 0.8333, 0.6667, 0.5258], ["N", 0.8333, 0.1667, 0.5258], ["Ga", 0.0, 0.5, 0.4844], ["Ga", 0.1667, 0.8333, 0.4844], ["Ga", 0.0, 0.0, 0.4844], ["Ga", 0.1667, 0.3333, 0.4844], ["Ga", 0.3333, 0.6667, 0.4844], ["Ga", 0.3333, 0.1667, 0.4844], ["Ga", 0.5, 0.5, 0.4844], ["Ga", 0.6667, 0.8333, 0.4844], ["Ga", 0.5, 0.0, 0.4844], ["Ga", 0.6667, 0.3333, 0.4844], ["Ga", 0.8333, 0.6667, 0.4844], ["Ga", 0.8333, 0.1667, 0.4844], ["N", 0.1667, 0.6667, 0.4708], ["N", 0.3333, 1.0, 0.4708], ["N", 0.1667, 0.1667, 0.4708], ["N", 0.3333, 0.5, 0.4708], ["N", 0.5, 0.8333, 0.4708], ["N", 0.5, 0.3333, 0.4708], ["N", 0.6667, 0.6667, 0.4708], ["N", 0.8333, 1.0, 0.4708], ["N", 0.6667, 0.1667, 0.4708], ["N", 0.8333, 0.5, 0.4708], ["N", 0.0, 0.8333, 0.4708], ["N", 1.0, 0.3333, 0.4708], ["Ga", 0.1667, 0.6667, 0.4293], ["Ga", 0.3333, 1.0, 0.4293], ["Ga", 0.1667, 0.1667, 0.4293], ["Ga", 0.3333, 0.5, 0.4293], ["Ga", 0.5, 0.8333, 0.4293], ["Ga", 0.5, 0.3333, 0.4293], ["Ga", 0.6667, 0.6667, 0.4293], ["Ga", 0.8333, 1.0, 0.4293], ["Ga", 0.6667, 0.1667, 0.4293], ["Ga", 0.8333, 0.5, 0.4293], ["Ga", 0.0, 0.8333, 0.4293], ["Ga", 1.0, 0.3333, 0.4293], ["N", 0.0, 0.5, 0.4158], ["N", 0.1667, 0.8333, 0.4158], ["N", 0.0, 0.0, 0.4158], ["N", 0.1667, 0.3333, 0.4158], ["N", 0.3333, 0.6667, 0.4158], ["N", 0.3333, 0.1667, 0.4158], ["N", 0.5, 0.5, 0.4158], ["N", 0.6667, 0.8333, 0.4158], ["N", 0.5, 0.0, 0.4158], ["N", 0.6667, 0.3333, 0.4158], ["N", 0.8333, 0.6667, 0.4158], ["N", 0.8333, 0.1667, 0.4158], ["Ga", 0.0, 0.5, 0.3743], ["Ga", 0.1667, 0.8333, 0.3743], ["Ga", 0.0, 0.0, 0.3743], ["Ga", 0.1667, 0.3333, 0.3743], ["Ga", 0.3333, 0.6667, 0.3743], ["Ga", 0.3333, 0.1667, 0.3743], ["Ga", 0.5, 0.5, 0.3743], ["Ga", 0.6667, 0.8333, 0.3743], ["Ga", 0.5, 0.0, 0.3743], ["Ga", 0.6667, 0.3333, 0.3743], ["Ga", 0.8333, 0.6667, 0.3743], ["Ga", 0.8333, 0.1667, 0.3743], ["N", 0.1667, 0.6667, 0.3608], ["N", 0.3333, 1.0, 0.3608], ["N", 0.1667, 0.1667, 0.3608], ["N", 0.3333, 0.5, 0.3608], ["N", 0.5, 0.8333, 0.3608], ["N", 0.5, 0.3333, 0.3608], ["N", 0.6667, 0.6667, 0.3608], ["N", 0.8333, 1.0, 0.3608], ["N", 0.6667, 0.1667, 0.3608], ["N", 0.8333, 0.5, 0.3608], ["N", 0.0, 0.8333, 0.3608], ["N", 1.0, 0.3333, 0.3608], ["H", 0.3333, 1.0, 0.3391], ["H", 0.1667, 0.1667, 0.3391], ["H", 0.3333, 0.5, 0.3391], ["H", 0.5, 0.8333, 0.3391], ["H", 0.6667, 0.6667, 0.3391], ["H", 0.6667, 0.1667, 0.3391], ["H", 0.8333, 0.5, 0.3391], ["H", 0.0, 0.8333, 0.3391], ["H", 1.0, 0.3333, 0.3391], ["Ga", 0.0007, 0.5004, 0.002], ["Ga", 0.1679, 0.8349, 0.0021], ["Ga", 0.0006, 0.0013, 0.9982], ["Ga", 0.1658, 0.3322, 0.9989], ["Ga", 0.33, 0.6649, 0.0002], ["Ga", 0.3336, 0.1643, 0.9986], ["Ga", 0.5002, 0.5008, 0.0006], ["Ga", 0.6725, 0.8368, 0.9996], ["Ga", 0.5026, 0.9972, 0.9993], ["Ga", 0.6649, 0.3337, 0.0003], ["Ga", 0.8333, 0.6678, 0.9999], ["Ga", 0.8304, 0.1668, 0.0018], ["N", 0.1662, 0.6671, 0.0145], ["N", 0.3364, 0.0015, 0.0136], ["N", 0.168, 0.1665, 0.0124], ["N", 0.3313, 0.4975, 0.0133], ["N", 0.501, 0.8302, 0.0132], ["N", 0.4974, 0.332, 0.0131], ["N", 0.6671, 0.6665, 0.0136], ["N", 0.8361, 0.0027, 0.0138], ["N", 0.6639, 0.1665, 0.0139], ["N", 0.8331, 0.501, 0.0139], ["N", 0.9994, 0.8354, 0.0133], ["N", 0.0015, 0.3334, 0.0138], ["Ga", 0.1671, 0.6668, 0.0556], ["Ga", 0.3346, 0.001, 0.0549], ["Ga", 0.1669, 0.1665, 0.0542], ["Ga", 0.3328, 0.4994, 0.0548], ["Ga", 0.5004, 0.833, 0.0546], ["Ga", 0.4994, 0.3328, 0.0547], ["Ga", 0.6668, 0.6668, 0.0549], ["Ga", 0.834, 1.0, 0.055], ["Ga", 0.6659, 0.1665, 0.0551], ["Ga", 0.8331, 0.5003, 0.0552], ["Ga", 0.9995, 0.834, 0.0548], ["Ga", 0.0009, 0.3333, 0.0553], ["N", 0.0, 0.5, 0.0686], ["N", 0.1667, 0.8333, 0.0686], ["N", 0.0, 0.0, 0.0686], ["N", 0.1667, 0.3333, 0.0686], ["N", 0.3333, 0.6667, 0.0686], ["N", 0.3333, 0.1667, 0.0686], ["N", 0.5, 0.5, 0.0686], ["N", 0.6667, 0.8333, 0.0686], ["N", 0.5, 0.0, 0.0686], ["N", 0.6667, 0.3333, 0.0686], ["N", 0.8333, 0.6667, 0.0686], ["N", 0.8333, 0.1667, 0.0686], ["Ga", 0.0, 0.5, 0.11], ["Ga", 0.1667, 0.8333, 0.11], ["Ga", 0.0, 0.0, 0.11], ["Ga", 0.1667, 0.3333, 0.11], ["Ga", 0.3333, 0.6667, 0.11], ["Ga", 0.3333, 0.1667, 0.11], ["Ga", 0.5, 0.5, 0.11], ["Ga", 0.6667, 0.8333, 0.11], ["Ga", 0.5, 0.0, 0.11], ["Ga", 0.6667, 0.3333, 0.11], ["Ga", 0.8333, 0.6667, 0.11], ["Ga", 0.8333, 0.1667, 0.11], ["N", 0.1667, 0.6667, 0.1236], ["N", 0.3333, 1.0, 0.1236], ["N", 0.1667, 0.1667, 0.1236], ["N", 0.3333, 0.5, 0.1236], ["N", 0.5, 0.8333, 0.1236], ["N", 0.5, 0.3333, 0.1236], ["N", 0.6667, 0.6667, 0.1236], ["N", 0.8333, 1.0, 0.1236], ["N", 0.6667, 0.1667, 0.1236], ["N", 0.8333, 0.5, 0.1236], ["N", 0.0, 0.8333, 0.1236], ["N", 1.0, 0.3333, 0.1236], ["Ga", 0.1667, 0.6667, 0.1651], ["Ga", 0.3333, 1.0, 0.1651], ["Ga", 0.1667, 0.1667, 0.1651], ["Ga", 0.3333, 0.5, 0.1651], ["Ga", 0.5, 0.8333, 0.1651], ["Ga", 0.5, 0.3333, 0.1651], ["Ga", 0.6667, 0.6667, 0.1651], ["Ga", 0.8333, 1.0, 0.1651], ["Ga", 0.6667, 0.1667, 0.1651], ["Ga", 0.8333, 0.5, 0.1651], ["Ga", 0.0, 0.8333, 0.1651], ["Ga", 1.0, 0.3333, 0.1651], ["N", 0.0, 0.5, 0.1786], ["N", 0.1667, 0.8333, 0.1786], ["N", 0.0, 0.0, 0.1786], ["N", 0.1667, 0.3333, 0.1786], ["N", 0.3333, 0.6667, 0.1786], ["N", 0.3333, 0.1667, 0.1786], ["N", 0.5, 0.5, 0.1786], ["N", 0.6667, 0.8333, 0.1786], ["N", 0.5, 0.0, 0.1786], ["N", 0.6667, 0.3333, 0.1786], ["N", 0.8333, 0.6667, 0.1786], ["N", 0.8333, 0.1667, 0.1786], ["Ga", 0.0, 0.5, 0.2201], ["Ga", 0.1667, 0.8333, 0.2201], ["Ga", 0.0, 0.0, 0.2201], ["Ga", 0.1667, 0.3333, 0.2201], ["Ga", 0.3333, 0.6667, 0.2201], ["Ga", 0.3333, 0.1667, 0.2201], ["Ga", 0.5, 0.5, 0.2201], ["Ga", 0.6667, 0.8333, 0.2201], ["Ga", 0.5, 0.0, 0.2201], ["Ga", 0.6667, 0.3333, 0.2201], ["Ga", 0.8333, 0.6667, 0.2201], ["Ga", 0.8333, 0.1667, 0.2201], ["N", 0.1667, 0.6667, 0.2336], ["N", 0.3333, 1.0, 0.2336], ["N", 0.1667, 0.1667, 0.2336], ["N", 0.3333, 0.5, 0.2336], ["N", 0.5, 0.8333, 0.2336], ["N", 0.5, 0.3333, 0.2336], ["N", 0.6667, 0.6667, 0.2336], ["N", 0.8333, 1.0, 0.2336], ["N", 0.6667, 0.1667, 0.2336], ["N", 0.8333, 0.5, 0.2336], ["N", 0.0, 0.8333, 0.2336], ["N", 1.0, 0.3333, 0.2336], ["H", 0.3333, 1.0, 0.2553], ["H", 0.1667, 0.1667, 0.2553], ["H", 0.3333, 0.5, 0.2553], ["H", 0.5, 0.8333, 0.2553], ["H", 0.6667, 0.6667, 0.2553], ["H", 0.6667, 0.1667, 0.2553], ["H", 0.8333, 0.5, 0.2553], ["H", 0.0, 0.8333, 0.2553], ["H", 1.0, 0.3333, 0.2553], ["O", 0.7884, 0.5979, 0.8621], ["Sc", 0.177, 0.0013, 0.66], ["Sc", 0.338, 0.7044, 0.7768], ["Sc", 0.957, 0.6141, 0.8831], ["Sc", 0.3418, 0.8254, 0.6555], ["O", 0.3354, 0.9816, 0.6803], ["O", 0.5979, 0.3963, 0.7447], ["O", 0.1361, 0.5228, 0.7875], ["Sc", 0.0198, 0.6818, 0.9409], ["O", 0.379, 0.5061, 0.6833], ["O", 0.1785, 0.323, 0.6327], ["Sc", 0.009, 0.123, 0.8023], ["O", 0.0013, 0.5012, 0.962], ["O", 0.0145, 0.8423, 0.6792], ["Sc", 0.016, 0.6757, 0.6606], ["Er", 0.3467, 0.3383, 0.9352], ["Sc", 0.5954, 0.444, 0.8699], ["O", 0.377, 0.5423, 0.7945], ["O", 0.4577, 0.49, 0.8511], ["Sc", 0.6694, 0.9339, 0.8777], ["O", 0.6751, 0.6749, 0.6782], ["O", 0.5022, 0.5018, 0.9607], ["O", 0.7187, 0.1198, 0.8619], ["O", 0.0256, 0.6754, 0.8256], ["O", 0.7016, 0.6138, 0.8007], ["Er", 0.5136, 0.1701, 0.6633], ["O", 0.2995, 0.3497, 0.7357], ["O", 0.3118, 0.6418, 0.9615], ["O", 0.6064, 0.6359, 0.7362], ["O", 0.0349, 0.1904, 0.7611], ["O", 0.2576, 0.5653, 0.8462], ["Sc", 0.0648, 0.7863, 0.7889], ["O", 0.9473, 0.443, 0.8622], ["Sc", 0.4839, 0.4497, 0.717], ["O", 0.6937, 0.8405, 0.9611], ["O", 0.0754, 0.2687, 0.8376], ["O", 0.0569, 0.9649, 0.7878], ["O", 0.7705, 0.9749, 0.743], ["Sc", 0.4132, 0.6333, 0.8737], ["O", 0.7922, 0.2586, 0.7486], ["Sc", 0.8342, 0.3503, 0.9415], ["O", 0.3298, 0.5114, 0.9107], ["Sc", 0.5116, 0.6675, 0.6554], ["Er", 0.5653, 0.1842, 0.75], ["Er", 0.5875, 0.8129, 0.7227], ["O", 0.9188, 0.6194, 0.7653], ["O", 0.8457, 0.6767, 0.6342], ["O", 0.8285, 0.1841, 0.9627], ["O", 0.5209, 0.9656, 0.7388], ["Sc", 0.8019, 0.5316, 0.8236], ["O", 0.8414, 0.6721, 0.9602], ["O", 0.3448, 0.6731, 0.7357], ["Sc", 0.2825, 0.4024, 0.8272], ["Sc", 0.9621, 0.1595, 0.9409], ["O", 0.233, 0.2628, 0.7951], ["O", 0.8464, 0.009, 0.6804], ["O", 0.5177, 0.3598, 0.9081], ["Er", 0.2004, 0.5152, 0.7008], ["O", 0.345, 0.1694, 0.6341], ["O", 0.6385, 0.3458, 0.8389], ["O", 0.5855, 0.119, 0.7922], ["O", 0.9865, 0.325, 0.9166], ["Sc", 0.565, 0.6749, 0.813], ["Sc", 0.6837, 0.0041, 0.6582], ["Er", 0.8538, 0.844, 0.9284], ["Sc", 0.9422, 0.4441, 0.7649], ["O", 0.1561, 0.3225, 0.9582], ["O", 0.3593, 0.6801, 0.6325], ["O", 0.3426, 0.0782, 0.7376], ["O", 0.8327, 0.4979, 0.9157], ["O", 0.0109, 0.5235, 0.6332], ["O", 0.5133, 0.0002, 0.634], ["Sc", 0.0707, 0.5182, 0.8282], ["Sc", 0.3385, 0.3366, 0.6565], ["O", 0.8593, 0.0308, 0.9029], ["O", 0.5135, 0.3549, 0.6816], ["O", 0.1263, 0.6375, 0.9111], ["O", 0.8474, 0.165, 0.6331], ["O", 0.0682, 0.419, 0.737], ["Sc", 0.7197, 0.5839, 0.7593], ["Sc", 0.8482, 0.8395, 0.6608], ["O", 0.1804, 0.8368, 0.6337], ["O", 0.189, 0.6952, 0.6851], ["O", 0.9994, 0.7892, 0.9085], ["O", 0.2332, 0.8111, 0.7699], ["Er", 0.8628, 0.3483, 0.6594], ["O", 0.1719, 0.8368, 0.9628], ["Sc", 0.6861, 0.5141, 0.6589], ["O", 0.5099, 0.5019, 0.6328], ["Er", 0.2051, 0.1313, 0.7568], ["O", 0.6568, 0.6637, 0.9136], ["O", 0.9952, 0.0141, 0.9589], ["O", 0.5469, 0.8086, 0.7867], ["Er", 0.3417, 0.982, 0.9386], ["O", 0.676, 0.3415, 0.6342], ["Er", 0.5071, 0.7115, 0.9382], ["Sc", 0.0213, 0.1705, 0.6571], ["O", 0.4945, 0.9802, 0.9606], ["O", 0.1826, 0.1706, 0.6778], ["O", 0.818, 0.0931, 0.8075], ["Er", 0.3081, 0.8743, 0.724], ["O", 0.8657, 0.3965, 0.806], ["O", 0.8473, 0.5172, 0.6794], ["O", 0.6902, 0.1614, 0.682], ["O", 0.4952, 0.8181, 0.8992], ["Er", 0.9388, 0.2477, 0.8733], ["Sc", 0.6721, 0.5105, 0.936], ["Sc", 0.6782, 0.008, 0.7765], ["O", 0.6774, 0.3543, 0.9613], ["Er", 0.9027, 0.181, 0.7235], ["O", 0.0149, 0.3154, 0.6837], ["Sc", 0.7084, 0.2145, 0.8242], ["Sc", 0.2044, 0.3987, 0.7653], ["O", 0.0105, 0.9994, 0.6339], ["Sc", 0.1657, 0.5078, 0.9332], ["O", 0.512, 0.8308, 0.6792], ["O", 0.6816, 0.8394, 0.6335], ["O", 0.3336, 0.1552, 0.9583], ["O", 0.5892, 0.7774, 0.8498]]}, "structure_after_r2scan": {"lattice_angstrom": [[9.567, 5.524, 0.0], [-9.567, 5.524, 0.0], [0.0, 0.0, 47.203]], "sites_fractional": [["Ga", 0.0041, 0.5038, 0.5949], ["Ga", 0.1691, 0.833, 0.5945], ["Ga", 0.0029, 0.9998, 0.5946], ["Ga", 0.1688, 0.3338, 0.5941], ["Ga", 0.3361, 0.6668, 0.5941], ["Ga", 0.3355, 0.1664, 0.5948], ["Ga", 0.5021, 0.5001, 0.5937], ["Ga", 0.6701, 0.8347, 0.5944], ["Ga", 0.5031, 0.0002, 0.5948], ["Ga", 0.6688, 0.3347, 0.595], ["Ga", 0.8362, 0.6675, 0.595], ["Ga", 0.8366, 0.1671, 0.5939], ["N", 0.1704, 0.6682, 0.5807], ["N", 0.3363, 0.0003, 0.5813], ["N", 0.1692, 0.1659, 0.5808], ["N", 0.3355, 0.5003, 0.5806], ["N", 0.5038, 0.835, 0.5808], ["N", 0.5018, 0.3329, 0.581], ["N", 0.6695, 0.6677, 0.5811], ["N", 0.8367, 0.0005, 0.5808], ["N", 0.6689, 0.1677, 0.5813], ["N", 0.8348, 0.5008, 0.5811], ["N", 0.0026, 0.8332, 0.5811], ["N", 0.0024, 0.3356, 0.5811], ["Ga", 0.167, 0.6668, 0.5395], ["Ga", 0.3338, 0.0001, 0.5398], ["Ga", 0.167, 0.1664, 0.5396], ["Ga", 0.3335, 0.5001, 0.5394], ["Ga", 0.5006, 0.8338, 0.5396], ["Ga", 0.5002, 0.3331, 0.5396], ["Ga", 0.6673, 0.667, 0.5396], ["Ga", 0.8338, 1.0, 0.5395], ["Ga", 0.6667, 0.1669, 0.5398], ["Ga", 0.8334, 0.5002, 0.5398], ["Ga", 0.0002, 0.8332, 0.5397], ["Ga", 0.0004, 0.334, 0.5397], ["N", 0.0, 0.5, 0.5258], ["N", 0.1667, 0.8333, 0.5258], ["N", 0.0, 0.0, 0.5258], ["N", 0.1667, 0.3333, 0.5258], ["N", 0.3333, 0.6667, 0.5258], ["N", 0.3333, 0.1667, 0.5258], ["N", 0.5, 0.5, 0.5258], ["N", 0.6667, 0.8333, 0.5258], ["N", 0.5, 0.0, 0.5258], ["N", 0.6667, 0.3333, 0.5258], ["N", 0.8333, 0.6667, 0.5258], ["N", 0.8333, 0.1667, 0.5258], ["Ga", 0.0, 0.5, 0.4844], ["Ga", 0.1667, 0.8333, 0.4844], ["Ga", 0.0, 0.0, 0.4844], ["Ga", 0.1667, 0.3333, 0.4844], ["Ga", 0.3333, 0.6667, 0.4844], ["Ga", 0.3333, 0.1667, 0.4844], ["Ga", 0.5, 0.5, 0.4844], ["Ga", 0.6667, 0.8333, 0.4844], ["Ga", 0.5, 0.0, 0.4844], ["Ga", 0.6667, 0.3333, 0.4844], ["Ga", 0.8333, 0.6667, 0.4844], ["Ga", 0.8333, 0.1667, 0.4844], ["N", 0.1667, 0.6667, 0.4708], ["N", 0.3333, 1.0, 0.4708], ["N", 0.1667, 0.1667, 0.4708], ["N", 0.3333, 0.5, 0.4708], ["N", 0.5, 0.8333, 0.4708], ["N", 0.5, 0.3333, 0.4708], ["N", 0.6667, 0.6667, 0.4708], ["N", 0.8333, 1.0, 0.4708], ["N", 0.6667, 0.1667, 0.4708], ["N", 0.8333, 0.5, 0.4708], ["N", 0.0, 0.8333, 0.4708], ["N", 1.0, 0.3333, 0.4708], ["Ga", 0.1667, 0.6667, 0.4293], ["Ga", 0.3333, 1.0, 0.4293], ["Ga", 0.1667, 0.1667, 0.4293], ["Ga", 0.3333, 0.5, 0.4293], ["Ga", 0.5, 0.8333, 0.4293], ["Ga", 0.5, 0.3333, 0.4293], ["Ga", 0.6667, 0.6667, 0.4293], ["Ga", 0.8333, 1.0, 0.4293], ["Ga", 0.6667, 0.1667, 0.4293], ["Ga", 0.8333, 0.5, 0.4293], ["Ga", 0.0, 0.8333, 0.4293], ["Ga", 1.0, 0.3333, 0.4293], ["N", 0.0, 0.5, 0.4158], ["N", 0.1667, 0.8333, 0.4158], ["N", 0.0, 0.0, 0.4158], ["N", 0.1667, 0.3333, 0.4158], ["N", 0.3333, 0.6667, 0.4158], ["N", 0.3333, 0.1667, 0.4158], ["N", 0.5, 0.5, 0.4158], ["N", 0.6667, 0.8333, 0.4158], ["N", 0.5, 0.0, 0.4158], ["N", 0.6667, 0.3333, 0.4158], ["N", 0.8333, 0.6667, 0.4158], ["N", 0.8333, 0.1667, 0.4158], ["Ga", 0.0, 0.5, 0.3743], ["Ga", 0.1667, 0.8333, 0.3743], ["Ga", 0.0, 0.0, 0.3743], ["Ga", 0.1667, 0.3333, 0.3743], ["Ga", 0.3333, 0.6667, 0.3743], ["Ga", 0.3333, 0.1667, 0.3743], ["Ga", 0.5, 0.5, 0.3743], ["Ga", 0.6667, 0.8333, 0.3743], ["Ga", 0.5, 0.0, 0.3743], ["Ga", 0.6667, 0.3333, 0.3743], ["Ga", 0.8333, 0.6667, 0.3743], ["Ga", 0.8333, 0.1667, 0.3743], ["N", 0.1667, 0.6667, 0.3608], ["N", 0.3333, 1.0, 0.3608], ["N", 0.1667, 0.1667, 0.3608], ["N", 0.3333, 0.5, 0.3608], ["N", 0.5, 0.8333, 0.3608], ["N", 0.5, 0.3333, 0.3608], ["N", 0.6667, 0.6667, 0.3608], ["N", 0.8333, 1.0, 0.3608], ["N", 0.6667, 0.1667, 0.3608], ["N", 0.8333, 0.5, 0.3608], ["N", 0.0, 0.8333, 0.3608], ["N", 1.0, 0.3333, 0.3608], ["H", 0.3333, 1.0, 0.3391], ["H", 0.1667, 0.1667, 0.3391], ["H", 0.3333, 0.5, 0.3391], ["H", 0.5, 0.8333, 0.3391], ["H", 0.6667, 0.6667, 0.3391], ["H", 0.6667, 0.1667, 0.3391], ["H", 0.8333, 0.5, 0.3391], ["H", 0.0, 0.8333, 0.3391], ["H", 1.0, 0.3333, 0.3391], ["Ga", 0.9983, 0.4996, 0.0015], ["Ga", 0.1659, 0.8343, 0.0012], ["Ga", 0.9976, 0.9999, 0.9981], ["Ga", 0.1626, 0.331, 0.9986], ["Ga", 0.3278, 0.6639, 0.9996], ["Ga", 0.3311, 0.1646, 0.999], ["Ga", 0.4977, 0.4998, 0.0006], ["Ga", 0.6687, 0.835, 0.9991], ["Ga", 0.4998, 0.9977, 0.9995], ["Ga", 0.6632, 0.3331, 0.0004], ["Ga", 0.831, 0.6666, 0.9996], ["Ga", 0.828, 0.1658, 0.0018], ["N", 0.1644, 0.6668, 0.014], ["N", 0.3332, 0.0007, 0.0135], ["N", 0.1647, 0.1656, 0.0124], ["N", 0.3289, 0.4966, 0.0132], ["N", 0.4983, 0.8299, 0.0129], ["N", 0.496, 0.3318, 0.0133], ["N", 0.6651, 0.6658, 0.0134], ["N", 0.8331, 0.001, 0.0136], ["N", 0.6623, 0.1663, 0.014], ["N", 0.8317, 0.5006, 0.0138], ["N", 0.9977, 0.8345, 0.013], ["N", 0.9993, 0.333, 0.0137], ["Ga", 0.1668, 0.6669, 0.0552], ["Ga", 0.3338, 0.0007, 0.0548], ["Ga", 0.1663, 0.1665, 0.0542], ["Ga", 0.3324, 0.4993, 0.0546], ["Ga", 0.5, 0.8329, 0.0544], ["Ga", 0.4992, 0.3329, 0.0548], ["Ga", 0.6666, 0.6668, 0.0548], ["Ga", 0.8335, 0.9997, 0.0548], ["Ga", 0.6657, 0.1665, 0.0552], ["Ga", 0.833, 0.5004, 0.055], ["Ga", 0.9994, 0.8338, 0.0546], ["Ga", 0.0006, 0.3334, 0.0551], ["N", 0.0, 0.5, 0.0686], ["N", 0.1667, 0.8333, 0.0686], ["N", 0.0, 0.0, 0.0686], ["N", 0.1667, 0.3333, 0.0686], ["N", 0.3333, 0.6667, 0.0686], ["N", 0.3333, 0.1667, 0.0686], ["N", 0.5, 0.5, 0.0686], ["N", 0.6667, 0.8333, 0.0686], ["N", 0.5, 0.0, 0.0686], ["N", 0.6667, 0.3333, 0.0686], ["N", 0.8333, 0.6667, 0.0686], ["N", 0.8333, 0.1667, 0.0686], ["Ga", 0.0, 0.5, 0.11], ["Ga", 0.1667, 0.8333, 0.11], ["Ga", 0.0, 0.0, 0.11], ["Ga", 0.1667, 0.3333, 0.11], ["Ga", 0.3333, 0.6667, 0.11], ["Ga", 0.3333, 0.1667, 0.11], ["Ga", 0.5, 0.5, 0.11], ["Ga", 0.6667, 0.8333, 0.11], ["Ga", 0.5, 0.0, 0.11], ["Ga", 0.6667, 0.3333, 0.11], ["Ga", 0.8333, 0.6667, 0.11], ["Ga", 0.8333, 0.1667, 0.11], ["N", 0.1667, 0.6667, 0.1236], ["N", 0.3333, 1.0, 0.1236], ["N", 0.1667, 0.1667, 0.1236], ["N", 0.3333, 0.5, 0.1236], ["N", 0.5, 0.8333, 0.1236], ["N", 0.5, 0.3333, 0.1236], ["N", 0.6667, 0.6667, 0.1236], ["N", 0.8333, 1.0, 0.1236], ["N", 0.6667, 0.1667, 0.1236], ["N", 0.8333, 0.5, 0.1236], ["N", 0.0, 0.8333, 0.1236], ["N", 1.0, 0.3333, 0.1236], ["Ga", 0.1667, 0.6667, 0.1651], ["Ga", 0.3333, 1.0, 0.1651], ["Ga", 0.1667, 0.1667, 0.1651], ["Ga", 0.3333, 0.5, 0.1651], ["Ga", 0.5, 0.8333, 0.1651], ["Ga", 0.5, 0.3333, 0.1651], ["Ga", 0.6667, 0.6667, 0.1651], ["Ga", 0.8333, 1.0, 0.1651], ["Ga", 0.6667, 0.1667, 0.1651], ["Ga", 0.8333, 0.5, 0.1651], ["Ga", 0.0, 0.8333, 0.1651], ["Ga", 1.0, 0.3333, 0.1651], ["N", 0.0, 0.5, 0.1786], ["N", 0.1667, 0.8333, 0.1786], ["N", 0.0, 0.0, 0.1786], ["N", 0.1667, 0.3333, 0.1786], ["N", 0.3333, 0.6667, 0.1786], ["N", 0.3333, 0.1667, 0.1786], ["N", 0.5, 0.5, 0.1786], ["N", 0.6667, 0.8333, 0.1786], ["N", 0.5, 0.0, 0.1786], ["N", 0.6667, 0.3333, 0.1786], ["N", 0.8333, 0.6667, 0.1786], ["N", 0.8333, 0.1667, 0.1786], ["Ga", 0.0, 0.5, 0.2201], ["Ga", 0.1667, 0.8333, 0.2201], ["Ga", 0.0, 0.0, 0.2201], ["Ga", 0.1667, 0.3333, 0.2201], ["Ga", 0.3333, 0.6667, 0.2201], ["Ga", 0.3333, 0.1667, 0.2201], ["Ga", 0.5, 0.5, 0.2201], ["Ga", 0.6667, 0.8333, 0.2201], ["Ga", 0.5, 0.0, 0.2201], ["Ga", 0.6667, 0.3333, 0.2201], ["Ga", 0.8333, 0.6667, 0.2201], ["Ga", 0.8333, 0.1667, 0.2201], ["N", 0.1667, 0.6667, 0.2336], ["N", 0.3333, 1.0, 0.2336], ["N", 0.1667, 0.1667, 0.2336], ["N", 0.3333, 0.5, 0.2336], ["N", 0.5, 0.8333, 0.2336], ["N", 0.5, 0.3333, 0.2336], ["N", 0.6667, 0.6667, 0.2336], ["N", 0.8333, 1.0, 0.2336], ["N", 0.6667, 0.1667, 0.2336], ["N", 0.8333, 0.5, 0.2336], ["N", 0.0, 0.8333, 0.2336], ["N", 1.0, 0.3333, 0.2336], ["H", 0.3333, 1.0, 0.2553], ["H", 0.1667, 0.1667, 0.2553], ["H", 0.3333, 0.5, 0.2553], ["H", 0.5, 0.8333, 0.2553], ["H", 0.6667, 0.6667, 0.2553], ["H", 0.6667, 0.1667, 0.2553], ["H", 0.8333, 0.5, 0.2553], ["H", 0.0, 0.8333, 0.2553], ["H", 1.0, 0.3333, 0.2553], ["O", 0.7663, 0.5836, 0.8619], ["Sc", 0.1704, 0.9983, 0.6602], ["Sc", 0.3134, 0.6937, 0.7767], ["Sc", 0.9394, 0.6058, 0.8821], ["Sc", 0.3352, 0.8228, 0.6565], ["O", 0.3297, 0.9805, 0.6813], ["O", 0.5771, 0.3834, 0.7454], ["O", 0.1091, 0.5072, 0.7872], ["Sc", 0.0135, 0.6799, 0.9397], ["O", 0.3651, 0.5007, 0.684], ["O", 0.1718, 0.3201, 0.6327], ["Sc", 0.9851, 0.1126, 0.8015], ["O", 0.9957, 0.4989, 0.9616], ["O", 0.0074, 0.8382, 0.6794], ["Sc", 0.0076, 0.6704, 0.6606], ["Er", 0.3395, 0.3378, 0.9356], ["Sc", 0.5726, 0.4312, 0.8695], ["O", 0.353, 0.5333, 0.7941], ["O", 0.4313, 0.4757, 0.8516], ["Sc", 0.6562, 0.9205, 0.8774], ["O", 0.6677, 0.6703, 0.6783], ["O", 0.4942, 0.4973, 0.9606], ["O", 0.7028, 0.1076, 0.8626], ["O", 0.0017, 0.662, 0.826], ["O", 0.6755, 0.6008, 0.8005], ["Er", 0.5069, 0.1665, 0.6635], ["O", 0.2773, 0.3375, 0.7359], ["O", 0.3076, 0.6381, 0.9611], ["O", 0.5807, 0.6232, 0.7363], ["O", 0.0088, 0.179, 0.76], ["O", 0.2357, 0.5558, 0.8456], ["Sc", 0.0409, 0.7751, 0.789], ["O", 0.925, 0.4284, 0.8626], ["Sc", 0.4623, 0.437, 0.7171], ["O", 0.681, 0.8325, 0.9606], ["O", 0.0513, 0.2603, 0.8374], ["O", 0.0351, 0.9564, 0.7873], ["O", 0.7453, 0.9658, 0.7412], ["Sc", 0.3924, 0.6237, 0.873], ["O", 0.7634, 0.236, 0.7497], ["Sc", 0.828, 0.3458, 0.9411], ["O", 0.3215, 0.5051, 0.911], ["Sc", 0.5035, 0.6633, 0.6563], ["Er", 0.5382, 0.1711, 0.751], ["Er", 0.5586, 0.7995, 0.7241], ["O", 0.8926, 0.6045, 0.7667], ["O", 0.8384, 0.6726, 0.6346], ["O", 0.825, 0.1819, 0.9628], ["O", 0.4948, 0.9555, 0.739], ["Sc", 0.7771, 0.5183, 0.823], ["O", 0.8353, 0.6695, 0.9599], ["O", 0.3207, 0.6611, 0.7358], ["Sc", 0.2595, 0.393, 0.8268], ["Sc", 0.9542, 0.153, 0.9402], ["O", 0.2065, 0.2523, 0.7944], ["O", 0.8418, 0.0088, 0.6804], ["O", 0.5042, 0.3524, 0.9087], ["Er", 0.1836, 0.5077, 0.701], ["O", 0.3399, 0.1657, 0.6345], ["O", 0.6154, 0.3322, 0.839], ["O", 0.5601, 0.1085, 0.7926], ["O", 0.9768, 0.3176, 0.916], ["Sc", 0.5423, 0.6676, 0.8115], ["Sc", 0.6767, 0.0008, 0.6589], ["Er", 0.8424, 0.8374, 0.9289], ["Sc", 0.9155, 0.4288, 0.7648], ["O", 0.1489, 0.318, 0.9581], ["O", 0.3539, 0.6794, 0.6329], ["O", 0.3171, 0.0655, 0.7394], ["O", 0.823, 0.4916, 0.9157], ["O", 0.0018, 0.5174, 0.6334], ["O", 0.5068, 0.999, 0.6347], ["Sc", 0.0452, 0.5028, 0.828], ["Sc", 0.3305, 0.3324, 0.6565], ["O", 0.8474, 0.02, 0.9032], ["O", 0.5033, 0.3483, 0.6818], ["O", 0.1132, 0.6283, 0.9102], ["O", 0.8396, 0.163, 0.6333], ["O", 0.0422, 0.4082, 0.7361], ["Sc", 0.6958, 0.5725, 0.7592], ["Sc", 0.8407, 0.8365, 0.6613], ["O", 0.1748, 0.8338, 0.6341], ["O", 0.1801, 0.6909, 0.6856], ["O", 0.9818, 0.7799, 0.9078], ["O", 0.2065, 0.797, 0.7695], ["Er", 0.8532, 0.3435, 0.6592], ["O", 0.169, 0.8372, 0.9617], ["Sc", 0.6782, 0.5095, 0.6594], ["O", 0.503, 0.499, 0.6332], ["Er", 0.18, 0.1236, 0.7566], ["O", 0.6497, 0.6589, 0.9139], ["O", 0.985, 0.0068, 0.9588], ["O", 0.5253, 0.8002, 0.7848], ["Er", 0.3379, 0.991, 0.9392], ["O", 0.6683, 0.336, 0.6347], ["Er", 0.4986, 0.7005, 0.9371], ["Sc", 0.0138, 0.1685, 0.6574], ["O", 0.4885, 0.9893, 0.9611], ["O", 0.1753, 0.1676, 0.6779], ["O", 0.7937, 0.0807, 0.807], ["Er", 0.2866, 0.8675, 0.7243], ["O", 0.8416, 0.3819, 0.8063], ["O", 0.8399, 0.5112, 0.6796], ["O", 0.6841, 0.1598, 0.6824], ["O", 0.4849, 0.8069, 0.8995], ["Er", 0.9195, 0.2383, 0.8733], ["Sc", 0.6642, 0.5041, 0.9356], ["Sc", 0.6589, 0.0045, 0.7749], ["O", 0.6735, 0.3522, 0.9616], ["Er", 0.8775, 0.1721, 0.7223], ["O", 0.0031, 0.312, 0.6835], ["Sc", 0.6856, 0.2004, 0.8245], ["Sc", 0.1789, 0.3879, 0.7644], ["O", 0.004, 0.9961, 0.6341], ["Sc", 0.1575, 0.5037, 0.9328], ["O", 0.5054, 0.8268, 0.6801], ["O", 0.6748, 0.8365, 0.634], ["O", 0.3275, 0.1579, 0.959], ["O", 0.5677, 0.7652, 0.8491]]}, "definitions": "The barrier for holes is the channel's valence edge less the insulator's, and that for electrons is the insulator's conduction edge less the channel's. By our own rule, the glass's valence edge passes over one filled level for every 20 anions, which in oxides usually puts it 0.2 to 0.7 eV under the highest, and with nitrogen can put it further. Its conduction edge passes over up to as many empty levels that are spread over fewer than ten atoms.", "run_times": ["r²SCAN and HSE06 on the channel's crystal in our DFT code (4 atoms): 11 s on 16 vCPUs (Intel Xeon).", "melt, quench and vibrations of the glass with PET-MAD, 6 runs (100 atoms): 2,202 to 2,689 s each on 4 vCPUs (AMD EPYC).", "r²SCAN relaxation of the glass in our DFT code, 6 runs (100 atoms): 95 to 447 s each on 16 vCPUs (AMD EPYC, Intel Xeon).", "levels of the glass in our DFT code, once with HSE06 and twice with dielectric-dependent PBE0, 6 runs (100 atoms): 239 to 318 s each on 16 vCPUs (AMD EPYC).", "melt and quench of the insulator on the channel with PET-MAD, 10 runs (287 atoms): 1,365 to 4,571 s each on 16 vCPUs (AMD EPYC).", "r²SCAN relaxation of the stack in our DFT code, 10 runs (377 atoms): 403 to 1,712 s each on 16 vCPUs (AMD EPYC, Intel Xeon)."]}